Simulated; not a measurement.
{"defect": "F in place of O", "place": "2.0 Å from the electrode's outer plane at interface 1", "stack": "amorphous ZrO₂ between TiN(001) electrodes", "series": ["F in place of O, in a stack of amorphous ZrO₂ between TiN(001) electrodes, by its depth", "Impurities in place of O at interface 1, in a stack of amorphous ZrO₂ between TiN(001) electrodes, by the element", "F in place of O at the interface, for amorphous ZrO₂ between electrodes, by the electrode"], "model": "The clean cell has 286 atoms and an area of 116 Å², with sides of 10.8 and 10.8 Å. It repeats the electrode and the oxide with no vacuum, so it's a shorted capacitor with two interfaces, whose outer planes of metal are 19.0 Å apart. The electrode is 5 atomic planes of rock-salt TiN(001). It has r²SCAN's lattice. The oxide has its exact formula, with no further oxygen for the electrode. So thin a glass lies partly in layers along the electrodes. The learned potential PET-MAD melted the oxide and cooled it over 19 ps to its bulk's density, with springs that kept the electrode whole and the layers from mixing. r²SCAN took the lowest of 2 such stacks, moved oxygen between its faces and its middle to let out a frozen charge, tried 28 local disturbances on it (none of the last round lowered it by over 0.06 eV), and relaxed its atoms and period. It is one model, and a real interface has many structures. A barrier comes from a straight line through the oxide's inner potentials, extended towards the metal, though in a glass they can bend. ", "method": "Plane-wave PAW DFT in our DFT code, with waves that fade out about a cutoff of 510 eV and end at 561, a shifted 2×2×1 k-mesh and 0.2 eV of Gaussian smearing, extrapolated to none. The meta-GGA r²SCAN relaxed all the atoms. The screened hybrid HSE06, the meta-GGA LAK and the GGA PBEsol are single points on its structures. Each functional's last run had a search for lower electronic states, and a free spin unless a note says otherwise. A hybrid gives the oxide the widest gap of these, and is the least suited to the metal. The learned potential PET-MAD relaxed 41 starts at this site. r²SCAN relaxed 3 of the resulting forms. Before r²SCAN's lowest form was chosen, another learned potential relaxed 64 distortions of the best so far, and r²SCAN relaxed 2 of the new forms that it gave. The lattice is the clean stack's. Every formation energy includes r²SCAN's step to a 4×4×1 mesh, which is −0.01 eV. The oxide's band edges are its bulk's in the same functional, lined up by the potential at its inner atoms. A glass's lie in the tails of its bands. The cell is neutral, so any charge on the defect comes from the electrodes, whose Fermi level sets it. Every value is for this cell's 8.6 × 10¹³ defects per cm², with no correction to a lone defect. Inside the oxide that density favours smaller charges, lowers a positive defect's levels and raises a negative one's. No value has vibrations or temperature.", "known_errors": "Against 10 measured barriers for electrons, in stacks with stoichiometric interfaces, HSE06 was 1.34 eV off on average (42% of their size), mostly too low. That failed our check, as it did no better between like cases than predicting no change. Against 8 measured barriers for electrons, in stacks with oxidised interfaces, HSE06 was 0.80 eV off on average (25% of their size), mostly too low. That failed our check, as it did no better between like cases than predicting no change. A defect's shift of the barrier had the measured sign in 9 of 9 cases in HSE06, as a median over sites, though 7 of those medians were under 0.1 eV. No formation energy or size of a shift was checked. Where this model's barriers differ from a real gate's, a defect inside the oxide can take another charge there, and its energy differs by about its charge times that. In r²SCAN, doubling the cell's area (at one k-point) lowered the formation energies of charged defects inside the oxide by 0.07 to 0.21 eV in HfO₂ (four cases, averaging 3.5% of their mean size) and by 0.4 to 0.5 eV in SiO₂ (three, 23%). It moved two in amorphous Al₂O₃ by −0.1 and +0.7 eV, the second of which had rebuilt the small cell's glass, and two at an interface by up to 0.06 eV. A harder search, from other random starts, agreed within 0.02 eV in 22 of 23 sampled cases, and lowered one O vacancy in a glass by 1.4 eV (23%). Both used only PET-MAD. Further starts from another learned potential lowered 5 of 50 cases by over 0.1 eV, by a median of 0.4 eV (19%) and up to 4.8, and the method says whether this case had those. No search annealed, so a lower form can still be missed, above all in a glass.", "notes": ["In r²SCAN Zr203 has left its site, 2.4 Å from the electrode's outer plane at interface 1, for a place 2.3 Å away and 2.2 Å from the electrode's outer plane at interface 1. So the values are of the defect together with that rearrangement.", "In HSE06, LAK, r²SCAN and PBEsol the oxide's inner atoms hold a little charge at the Fermi level, in the tails of the electrode's states or in states of their own.", "In HSE06 the spins of far atoms differ from the clean stack's, which adds noise to that energy."], "conventions": "A formation energy exchanges atoms with F₂ molecules and O₂ molecules. Edges and peaks count from the Fermi level, and the near atoms' places from the defect, with z rising through the oxide from interface 1 to 2. The barrier runs from the Fermi level to the oxide's conduction edge. The bands' shift fades towards a far electrode because the two are shorted. The barrier's shift follows that of the bands back to the nearer interface, and a positive one raises the electrode's effective work function. A peak is one in the density of Kohn–Sham states on the oxide's atoms near the defect, between −5 and +2.8 eV, and isn't a charge transition level. An orbital of both spins that lay wholly on those atoms would count as two states.", "the_site_in_the_clean_stack_in_r²SCAN": [{"atom": "O247", "bonds_angstrom": ["Ti 2.03", "Zr 2.21", "Zr 2.23", "Zr 2.30"], "bader_charge": -1.36}], "shift_of_that_barrier_eV": {"HSE06": -0.15, "LAK": -0.11, "r²SCAN": -0.11, "PBEsol": -0.1}, "agreement_of_the_functionals": {"formation_energy": "the same sign in all, with a spread of 0.05 eV, or 8% of its mean size", "shift_of_the_barrier": "the same sign in all, with a spread of 0.05 eV, or 43% of its mean size"}, "relaxed_structure": {"r²SCAN": {"bonds_angstrom": {"F287": {"Ti117": 2.12, "Zr285": 2.28, "Zr160": 2.31}}, "new_bonds_between_host_atoms_angstrom": {"N115–Zr203": 2.21, "O162–Zr190": 2.25, "Zr203–O220": 2.18, "Zr203–O255": 2.22}, "broken_bonds_angstrom": {"N106–Zr203": 3.63, "Zr203–O214": 4.59, "Zr203–O269": 3.58}, "largest_move_of_a_host_atom_angstrom": {"within 5 Å": 2.35, "beyond": 0.38}, "near_atoms_angstrom": {"F287": [0.0, 0.0, 0.0], "Ti117": [0.09, 0.03, -2.12], "Zr285": [-0.37, 2.19, 0.47], "Zr160": [0.63, -2.16, 0.53], "O233": [0.08, -1.24, 2.27], "O269": [0.89, 1.52, 2.09], "N112": [0.48, -2.06, -1.87], "O208": [-2.28, 1.67, -0.07], "N107": [-0.27, 2.12, -1.9], "N113": [-1.97, -0.39, -2.08], "O214": [2.46, -1.57, 0.01], "N106": [2.16, 0.46, -2.09], "O188": [-1.49, -2.75, 0.23], "Zr200": [-0.62, 0.48, 3.21], "O246": [-1.53, 2.06, 2.31], "Ti118": [-2.3, 1.72, -2.09], "Ti124": [-1.55, -2.48, -2.04]}}}, "other_minima_without_the_electronic_search": {"r²SCAN": [{"eV_higher": 0.13, "bonded_to": "two Zr and one Ti", "spin_in_the_oxide_muB": 0.3}, {"eV_higher": 0.44, "bonded_to": "two Zr and one Ti", "spin_in_the_oxide_muB": 1.3}, {"eV_higher": 0.9, "bonded_to": "one Ti and one Zr"}]}, "electrons": {"HSE06": {"oxide_edges_nearest_the_defect_in_the_clean_stack_eV": {"valence": -4.07}, "those_edges_as_the_layer_of_defects_shifts_them_eV": {"valence": -4.22, "conduction": 0.84}, "peaks_that_it_adds_in_that_gap": "none found", "bader_electrons_gained_by_the_electrode": 0.97, "bader_charges": {"F287": -0.83, "Ti117": 1.91, "Zr285": 2.53, "Zr160": 2.71}, "their_changes_from_the_clean_stack": {"Ti117": -0.05, "Zr285": 0.04, "Zr160": 0.03}, "spin_on_the_near_atoms_muB": 0.01, "shift_of_the_oxide's_bands_eV_by_distance_from_that_interface": {"5 Å": -0.15, "7 Å": -0.17, "10 Å": -0.18, "12 Å": -0.2, "15 Å": -0.19}}, "LAK": {"oxide_edges_nearest_the_defect_in_the_clean_stack_eV": {"valence": -3.36}, "those_edges_as_the_layer_of_defects_shifts_them_eV": {"valence": -3.46, "conduction": 0.64}, "peaks_that_it_adds_in_that_gap": "none found", "bader_electrons_gained_by_the_electrode": 0.92, "bader_charges": {"F287": -0.83, "Ti117": 1.93, "Zr285": 2.51, "Zr160": 2.69}, "their_changes_from_the_clean_stack": {"Ti117": -0.04, "Zr285": 0.03, "Zr160": 0.02}, "spin_on_the_near_atoms_muB": 0.0, "shift_of_the_oxide's_bands_eV_by_distance_from_that_interface": {"5 Å": -0.09, "7 Å": -0.09, "10 Å": -0.07, "12 Å": -0.07, "15 Å": -0.06}}, "r²SCAN": {"oxide_edges_nearest_the_defect_in_the_clean_stack_eV": {"valence": -3.25}, "those_edges_as_the_layer_of_defects_shifts_them_eV": {"valence": -3.35, "conduction": 0.65}, "peaks_that_it_adds_in_that_gap": "none found", "bader_electrons_gained_by_the_electrode": 0.86, "bader_charges": {"F287": -0.82, "Ti117": 1.87, "Zr285": 2.48, "Zr160": 2.66}, "their_changes_from_the_clean_stack": {"Ti117": -0.04, "Zr285": 0.03, "Zr160": 0.03}, "spin_on_the_near_atoms_muB": 0.0, "shift_of_the_oxide's_bands_eV_by_distance_from_that_interface": {"5 Å": -0.1, "7 Å": -0.09, "10 Å": -0.07, "12 Å": -0.07, "15 Å": -0.05}}, "PBEsol": {"oxide_edges_nearest_the_defect_in_the_clean_stack_eV": {"valence": -2.83}, "those_edges_as_the_layer_of_defects_shifts_them_eV": {"valence": -2.91, "conduction": 0.57}, "peaks_that_it_adds_in_that_gap": "none found", "bader_electrons_gained_by_the_electrode": 0.77, "bader_charges": {"F287": -0.79, "Ti117": 1.77, "Zr285": 2.37, "Zr160": 2.54}, "their_changes_from_the_clean_stack": {"Ti117": -0.04, "Zr285": 0.04, "Zr160": 0.03}, "spin_on_the_near_atoms_muB": 0.0, "shift_of_the_oxide's_bands_eV_by_distance_from_that_interface": {"5 Å": -0.08, "7 Å": -0.08, "10 Å": -0.06, "12 Å": -0.05, "15 Å": -0.04}}}, "in_a_second_code": {"about": "r²SCAN single points in VASP at 600 eV, on the same structures and 2×2×1 mesh, with and without spin, and with its own molecules' energies and our DFT code's step to the denser mesh.", "shift_of_the_barrier_eV": -0.11}, "run_times": ["search of the defect's forms with the learned potential PET-MAD (286 atoms): 377 s on 16 vCPUs (Intel Xeon).", "relaxation with r²SCAN in our DFT code, 7 runs (286 atoms): 113 to 1,823 s each on 16 vCPUs (AMD EPYC, Intel Xeon).", "single point with r²SCAN in our DFT code, 2 runs (286 atoms): 1,240 to 2,444 s each on 16 vCPUs (AMD EPYC, Intel Xeon).", "relaxations with a learned potential, and not DFT (286 atoms): 14 s on one shared H100.", "single point with r²SCAN in our DFT code, 2 runs (286 atoms): 818 to 1,244 s each on 32 vCPUs (AMD EPYC, Intel Xeon).", "single point with HSE06 in our DFT code (286 atoms): 397 s on one H200.", "single point with HSE06 in our DFT code (286 atoms): 251 s on one H100.", "single point with LAK in our DFT code, 2 runs (286 atoms): 1,297 to 2,735 s each on 16 vCPUs (AMD EPYC).", "single point with PBEsol in our DFT code, 2 runs (286 atoms): 703 to 1,306 s each on 16 vCPUs (AMD EPYC)."]}